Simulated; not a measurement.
{"formula": "Cs3PdH5", "space_group": "P4/mbm", "property": "large polarons", "method": {"name": "r²SCAN, by Fröhlich's model and Feynman's solution of it, from the band masses, the Born charges and the vibrations at Γ", "program": "dft", "known_error": "In our tests on six simple semiconductors and halides, the electrons' coupling lay within 20% of the value that follows from measurements in five (listed by Devreese, arXiv:cond-mat/0004497) and was half of it in CuCl (whose measured phonon we took from memory), and holes, edges of d or f bands and compounds of Pb, Bi or Po weren't tested."}, "notes": ["Masses are in electron masses, at the polar phonons' energy from each band edge, and α is the Fröhlich coupling. The model leaves out short-range forces, which can trap a carrier whatever its α.", "The remaining notes are on the crystal's structure and ground state.", "The gap in r²SCAN is typically 20 to 30% too narrow, by our tests."], "caution": "Some of these results are doubtful; see the notes after them.", "structure": {"cell": {"a": 8.14, "c": 6.316}, "sites": [["Cs", "2a", 0, 0, 0], ["Cs", "4h", 0.1838, 0.6838, 0.5], ["Pd", "2d", 0, 0.5, 0], ["H", "2b", 0, 0, 0.5], ["H", "8k", 0.3974, 0.8974, 0.1823]], "relaxed_in": "r²SCAN", "starting_structure": "a calculated one from the Materials Project"}, "values": {"electron_frohlich_coupling": null, "electron_polaron_binding_meV": null, "electron_polaron_mass_m_e": null, "hole_frohlich_coupling": null, "hole_polaron_binding_meV": null, "hole_polaron_mass_m_e": null, "mean_longitudinal_polar_phonon_meV": null}, "ground_state": {"method": "r²SCAN", "program": "dft", "energy_above_hull_meV_per_atom": 0, "magnetic_order": "none"}, "notes_on_the_results": {"notes": ["A polar vibration is so soft that the coupling depends on small errors in the forces. The lowest polar one lies at 29 cm⁻¹, and its kinetic energy is 93% Cs. Adding (2.5 meV)² to the square of each vibration's energy changes the coupling by more than our limit of 8%.", "ε∞ is 3.20 and ε₀ is 9.97, and 1/ε∞ − 1/ε₀, as a mean over directions, is 0.212. The longitudinal polar modes that screen most lie between 4 and 94 meV. One mean stands for them only roughly. Of all this, only ε∞ counts as a value.", "Electrons, at M: the conductivity mass is 0.96, and α uses ⟨√m⟩² = 1.0, over 2 bands. Summed over the polar modes, α is 5.86, and with a mean phonon of 25 meV the length √(ħ/2mω) is 12.3 Å. The polaron is bound by 165 meV, and its mass is 6.6. The bands' mixing, which is left out, would make the polaron heavier. By direction and band, the masses run from about 0.67 to 2.2 or more, so one mass stands for them only roughly. The polaron's binding and mass are unsure, since so strongly coupled a carrier may well trap itself and hop, which a large polaron's model doesn't describe. None of these numbers for the electrons counts as a value, since they rest on that soft vibration.", "Holes, at Z: the conductivity mass is 0.76, and α uses ⟨√m⟩² = 0.76. Summed over the polar modes, α is 5.04, and with a mean phonon of 26 meV the length √(ħ/2mω) is 14.0 Å. The polaron is bound by 140 meV, and its mass is 3.0. None of these numbers for the holes counts as a value, since they rest on that soft vibration."]}, "run_times": {"this_property": ["r²SCAN DFPT Γ-point phonons, permittivity and Born charges with their ground state (18 atoms, 48 k-points, further k-points of its own for the field's response): 40 s on 16 vCPUs (AMD EPYC).", "r²SCAN single point with band energies, 2 runs (18 atoms, 24 k-points, bands at 49 k-points): 10 to 13 s each on 16 vCPUs (AMD EPYC).", "r²SCAN single point with band energies (18 atoms, 24 k-points, bands at 1 k-point): 7 s on 4 vCPUs (AMD EPYC).", "Together these used 17 vCPU-minutes."]}}